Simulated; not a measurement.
{"formula": "VRh", "space_group": "P4/mmm", "property": "phonon spectrum", "method": {"name": "harmonic phonons by finite displacements in r²SCAN", "program": "Our DFT code for the forces and phonopy 4.13 for the interpolation, with our own scripts for the force constants and sums", "known_error": "In our tests of r²SCAN, 11 of 136 crystals with a measured structure had an imaginary mode, and in 7 crystals whose lowest mode was at 20i to 73i cm⁻¹, VASP's lay within 9 cm⁻¹ of it."}, "notes": ["The force constants are from frozen waves at 10 distinct wavevectors, on a superlattice that is at least 10 Å across.", "The electrons are smeared by 0.15 eV, which weakens any anomaly that comes from the Fermi surface.", "The zone's boundary is listed only where a wave doubles the cell.", "In a metal an imaginary mode can depend on the functional: in our test on a compound without moments, one of about 70i cm⁻¹ in r²SCAN was a real 75 in PBEsol.", "The k-points can move a metal's low modes far: in our tests a denser mesh raised one by half in one metal, and made a large imaginary one real in another.", "The dispersion's lines are in the reciprocal axes of the conventional cell, and run from Γ up to the wave that doubles the primitive cell. A point with * is interpolated, which is least sure for the lowest branches, and can make a real mode imaginary.", "A negative frequency is an imaginary one.", "Wavevectors q are in the reciprocal axes of the conventional cell.", "The remaining notes are on the crystal's structure and ground state.", "A real form can lie above another if it is made at high pressure or temperature. DFT can also misrank two forms, as r²SCAN puts rutile above anatase, and hcp Co above bcc."], "caution": "Some of these results are doubtful; see the notes after them.", "values": {"has_imaginary_modes": true, "most_imaginary_frequency_cm-1": -101, "most_imaginary_at": "q = (1/4, 1/4, 1/2)", "highest_frequency_cm-1": 294, "optical_frequencies_at_gamma_cm-1": [174, 174, 255], "frequencies_at_zone_boundary_cm-1": {"R": [95, 109, 129, 132, 248, 250], "Z": [100, 100, 144, 194, 194, 294], "M": [118, 167, 223, 223, 267, 267], "X": [121, 129, 151, 229, 233, 284], "A": [135, 198, 235, 235, 273, 273]}, "dispersion_cm-1": {"(ζ, 0, 0)": {"ζ = 0": [0, 0, 0, 174, 174, 255], "ζ = 1/8*": [27, 52, 74, 166, 176, 246], "ζ = 1/4*": [60, 98, 143, 176, 192, 229], "ζ = 3/8*": [97, 124, 166, 223, 225, 240], "ζ = 1/2": [121, 129, 151, 229, 233, 284]}, "(ζ, ζ, 0)": {"ζ = 0": [0, 0, 0, 174, 174, 255], "ζ = 1/8*": [31, 69, 109, 165, 172, 237], "ζ = 1/4": [95, 108, 183, 198, 203, 205], "ζ = 3/8*": [115, 182, 193, 214, 243, 252], "ζ = 1/2": [118, 167, 223, 223, 267, 267]}, "(0, 0, ζ)": {"ζ = 0": [0, 0, 0, 174, 174, 255], "ζ = 1/8*": [50, 50, 71, 172, 172, 259], "ζ = 1/4*": [87, 87, 119, 173, 173, 271], "ζ = 3/8*": [100, 100, 139, 185, 185, 287], "ζ = 1/2": [100, 100, 144, 194, 194, 294]}}, "density_of_states": {"bin_width_cm-1": 20, "percent_of_modes": [0, 1, 2, 2, 5, 11, 7, 8, 14, 12, 8, 9, 14, 4, 0], "percent_imaginary": 3.7}, "mean_frequency_cm-1": null, "zero_point_energy_meV_per_atom": null, "vibrational_entropy_J_per_K_mol_atoms": null, "isochoric_heat_capacity_J_per_K_mol_atoms": null}, "structure": {"cell": {"a": 2.718, "c": 3.628}, "sites": [["V", "1a", 0, 0, 0], ["Rh", "1d", 0.5, 0.5, 0.5]], "relaxed_in": "r²SCAN", "starting_structure": "a measured one from the Crystallography Open Database"}, "ground_state": {"method": "r²SCAN", "program": "our DFT code", "energy_above_hull_meV_per_atom": 43, "magnetic_order": "none"}, "notes_on_the_results": {"notes": ["The imaginary modes weren't calculated again with more k-points, although too few can make one where the bands are steep.", "There are imaginary modes at 2 of the 10 wavevectors that were calculated. The lowest calculated mode is 101i cm⁻¹ at q = (1/4, 1/4, 1/2). It has 62% of its kinetic energy on V and 38% on Rh. V moves furthest. So the crystal, as calculated, would distort at 0 K, unless zero-point motion prevents it. Heat can make such a structure stable, which harmonic phonons can't show.", "The sums over the modes don't count as values, since they need every mode to be real. With every imaginary mode, which is 3.7% of all, taken as a real one of the same size, the sums over the zone give a mean frequency of 171 cm⁻¹, a zero-point energy of 31.9 meV per atom, and at 298 K an entropy of 32.7 and a heat capacity of 23.4 J/(K·mol of atoms).", "The remaining notes are on the crystal's structure and ground state.", "The crystal lies 43 meV per atom above another structure of this formula, one from the Materials Project in space group Cmmm."]}, "run_times": {"this_property": ["Our DFT code, r²SCAN single point (2 atoms, 9,600 k-points): 16 s on 4 vCPUs (AMD EPYC).", "Our DFT code, r²SCAN single point, 16 runs: from 15 s (2 atoms, 9,600 k-points) to 98 s (8 atoms, 2,400 k-points) on 16 vCPUs (AMD EPYC), summing to 11 min.", "phonopy, phonon spectrum and thermal properties from given force constants (2 atoms): 1 s on 4 vCPUs (AMD EPYC).", "phonopy, phonon density of states from given force constants (2 atoms): 1 s on 4 vCPUs (AMD EPYC).", "phonopy, phonon dispersion from given force constants (2 atoms): 1 s on 4 vCPUs (AMD EPYC).", "Together these used 3.0 vCPU-hours."]}}